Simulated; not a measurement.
{"formula": "Li2Sr8B20O36(B2O5)(OH)2", "space_group": "P-1", "property": "spin–orbit splittings at the band edges", "method": {"name": "r²SCAN with spin–orbit coupling", "program": "dft", "known_error": "In our tests on 11 semiconductors with no atom heavier than tellurium, r²SCAN's split-off energies were typically 5% under the measured ones (in Carrier and Wei, arXiv:cond-mat/0403409), while its gaps are usually too narrow, and its spin splittings have had only one test against measurement (Sakano et al., arXiv:1205.3005)."}, "notes": ["The bands, and so the gap, were made self-consistent with spin–orbit coupling, with no atom moved.", "The crystal has an inversion, which with time reversal keeps every level twofold, so no band's spins are split.", "Coordinates of k are in the reciprocal axes of the conventional cell.", "The remaining notes are on the crystal's structure and ground state.", "The gap in r²SCAN is typically 20 to 30% too narrow, by our tests."], "structure": {"cell": {"a": 6.483, "b": 8.463, "c": 14.874, "alpha": 101.26, "beta": 93.97, "gamma": 90.54}, "sites": [["Li", "2i", 0.3527, 0.6848, 0.974], ["Sr", "2i", 0.0405, 0.5989, 0.7681], ["Sr", "2i", 0.1195, 0.0727, 0.7202], ["Sr", "2i", 0.3556, 0.0251, 0.1186], ["Sr", "2i", 0.4874, 0.619, 0.3954], ["H", "2i", 0.431, 0.0114, 0.5604], ["B", "2i", 0.0394, 0.6806, 0.0775], ["B", "2i", 0.0601, 0.3193, 0.5614], ["B", "2i", 0.1207, 0.9327, 0.9253], ["B", "2i", 0.1585, 0.2355, 0.3965], ["B", "2i", 0.2081, 0.7073, 0.5639], ["B", "2i", 0.2358, 0.3441, 0.0412], ["B", "2i", 0.3237, 0.3528, 0.8792], ["B", "2i", 0.3605, 0.7328, 0.1966], ["B", "2i", 0.3686, 0.9916, 0.3268], ["B", "2i", 0.464, 0.4469, 0.19], ["B", "2i", 0.4724, 0.2752, 0.3198], ["O", "1a", 0, 0, 0], ["O", "2i", 0.0247, 0.3431, 0.0164], ["O", "2i", 0.0274, 0.9106, 0.8393], ["O", "2i", 0.0714, 0.7517, 0.6288], ["O", "2i", 0.0964, 0.3232, 0.8575], ["O", "2i", 0.1198, 0.3447, 0.6504], ["O", "2i", 0.1506, 0.6939, 0.4709], ["O", "2i", 0.1997, 0.3102, 0.495], ["O", "2i", 0.206, 0.0671, 0.3808], ["O", "2i", 0.2439, 0.7076, 0.0989], ["O", "2i", 0.2625, 0.3259, 0.3385], ["O", "2i", 0.2692, 0.866, 0.2539], ["O", "2i", 0.2976, 0.335, 0.1296], ["O", "2i", 0.3188, 0.896, 0.9474], ["O", "2i", 0.3489, 0.5863, 0.2318], ["O", "2i", 0.372, 0.5136, 0.865], ["O", "2i", 0.3727, 0.343, 0.9771], ["O", "2i", 0.4081, 0.6751, 0.5837], ["O", "2i", 0.4281, 0.2266, 0.8212], ["O", "2i", 0.4378, 0.6319, 0.7403], ["O", "2i", 0.4768, 0.0879, 0.6151], ["O", "2i", 0.489, 0.1049, 0.2866]], "relaxed_in": "r²SCAN", "starting_structure": "a calculated one from the Materials Project"}, "values": {"r²SCAN_gap_without_the_coupling_eV": 4.92, "r²SCAN_gap_with_the_coupling_eV": 4.92, "valence_top_at": "near k = (0.25, −0.08, 0.25)", "conduction_bottom_at": "Γ", "valence_spin_splitting_meV": 0, "valence_spin_splitting_coefficient_α_eV_Å": 0, "conduction_spin_splitting_meV": 0, "conduction_spin_splitting_coefficient_α_eV_Å": 0}, "ground_state": {"method": "r²SCAN", "program": "dft", "energy_above_hull_meV_per_atom": 0, "magnetic_order": "none"}, "notes_on_the_results": {"notes": ["Without the coupling, neither edge is a threefold level that lies clear of the other bands, so no split-off energy is given."]}, "run_times": {"this_property": ["r²SCAN+SOC single point with band energies (77 atoms, 12 k-points, with a search for the band edges over many further k-points): 53 s on 16 vCPUs (AMD EPYC)."]}}